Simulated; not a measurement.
{"formula": "Rh7Al3", "space_group": "C2/m", "property": "Bader charges", "method": {"name": "r²SCAN, with Bader's analysis of the density", "program": "our DFT code", "known_error": "In our tests on over 100 crystals, our DFT code's and VASP's mean charges of an element differed by 0.01 e in the median, and by about 0.3 e at most, in perchlorates, where our DFT code's match a calculation with all the electrons."}, "notes": ["Sites are numbered by element in the order of the structure's list, and are given only where an element's atoms differ by 0.05 e or more.", "A Bader charge is not an oxidation state: in a salt it's usually smaller, and in an alloy it also counts how the atoms share the space.", "Our own script averages the atoms' charges, and gives any maximum of the density on a bond between two like atoms of a non-metal or metalloid to those atoms.", "Electrons between the atoms, as in an electride, count as an atom's unless the density has a maximum there."], "structure": {"cell": {"a": 13.262, "b": 4.08, "c": 5.204, "beta": 104.87}, "sites": [["Rh", "2a", 0, 0, 0], ["Rh", "4i", 0.2073, 0, 0.643], ["Rh", "4i", 0.3802, 0, 0.1173], ["Rh", "4i", 0.416, 0, 0.6403], ["Al", "2c", 0, 0, 0.5], ["Al", "4i", 0.1935, 0, 0.151]], "relaxed_in": "r²SCAN", "starting_structure": "a calculated one from the Open Quantum Materials Database"}, "values": {"mean_charges_e": {"Rh": -0.89, "Al": 2.07}, "charges_of_unlike_sites_e": {"Rh1": -0.96, "Rh2": -1.11, "Rh3": -0.85, "Rh4": -0.66}, "mean_basin_volumes_Å3": {"Rh": 17.3, "Al": 5.0}}, "ground_state": {"method": "r²SCAN", "program": "our DFT code", "energy_above_hull_meV_per_atom": 83, "magnetic_order": "none"}, "run_times": {"this_property": ["Our DFT code, r²SCAN single point with Bader charges (10 atoms, 768 k-points): 14 s on 16 vCPUs (AMD EPYC)."]}}